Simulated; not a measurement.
{"formula": "LaCoGaN", "space_group": "P4/nmm", "property": "optical response and colour of a metal", "method": {"name": "r²SCAN", "program": "dft", "known_error": "In our tests on 21 metals, its reflectance near 633 nm missed the measured one by 4 percentage points in the median, but by 19 to 28 in copper, TiN and AuAl₂, and in an earlier test by 38 in VN."}, "notes": ["The spectrum is that of independent particles, without local fields or spin–orbit coupling. The free electrons' damping isn't calculated, but taken as 0.1 eV. The transitions between bands are smeared by 0.1 eV, and their lifetimes, which would smooth peaks and dips, are left out.", "A reflectance is a flat surface's at normal incidence, and the colour is that of its mirror reflection in daylight. They and ε are means over polarisations. The film is free-standing and has that mean ε, and the sunlight is AM1.5G. The sphere is far smaller than the wavelength, and a value for a range is a mean over photon energy.", "These are the figures of the magnetic order that is given, and can change much with that order. The plasma energy and colour can be far off if the moments are false. r²SCAN misplaces the f levels of La, so the transitions from or to them are unreliable.", "The lowest plasmon is taken as the first energy at which ε₁ rises through zero with an ε₂ under 2, or under 5 if that zero is sharp. The strongest peak of energy loss can lie far higher. Over 8 eV ε₁ often grazes zero, so the plasmon can be many eV wide, and another zero could have counted. Its energy hasn't been tested against measurement.", "The remaining notes are on the crystal's structure and ground state.", "r²SCAN puts the magnetic metals Cr, Fe and Co too low in energy beside many of their compounds, so this crystal's energy above the hull may be too high."], "caution": "The crystal's structure or ground state is in some doubt; see the notes after the results.", "structure": {"origin_choice": 2, "cell": {"a": 3.908, "c": 8.47}, "sites": [["La", "2c", 0.25, 0.25, 0.3438], ["Co", "2c", 0.25, 0.25, 0.836], ["Ga", "2a", 0.75, 0.25, 0], ["N", "2c", 0.25, 0.25, 0.6288]], "relaxed_in": "r²SCAN", "starting_structure": "a calculated one from the Alexandria database"}, "values": {"unscreened_plasma_energy_of_free_electrons_eV": 2.91, "least_unscreened_plasma_energy_over_polarisations_eV": 1.94, "polarisation_of_plasmon_and_onset": "across c", "lowest_plasmon_eV": 13.1, "interband_onset_eV": null, "reflectance_percent": {"450 nm": 37, "550 nm": 45, "633 nm": 48, "650 nm": 49}, "permittivity_at_633_nm": {"ε1": -0.5, "ε2": 14}, "interband_ε2": {"0.5 eV": 19, "0.75 eV": 30, "1 eV": 30, "1.25 eV": 26, "1.5 eV": 21, "2 eV": 13, "3 eV": 6.9, "5 eV": 9.0}, "plasmonic_quality_−ε1/ε2_at_633_nm": 0.04, "colour_CIELAB": {"L*": 73, "a*": -1, "b*": 10, "C*": 10}, "sunlight_absorbed_by_an_opaque_piece_percent": 50, "daylight_through_a_10_nm_film_percent": 37, "width_of_hyperbolic_range_eV": 0.0, "absorption_of_a_small_sphere_in_water_um2_per_um3": {"400 to 700 nm": 23, "700 to 1350 nm": 6.2}, "mean_interband_ε2_from_800_to_2500_nm": 26}, "ground_state": {"method": "r²SCAN", "program": "dft", "energy_above_hull_meV_per_atom": 69, "magnetic_order": "antiferromagnetic", "kind_of_order_is_decided_in_this_method": false}, "notes_on_the_results": {"notes": ["The free electrons' plasma energy is 2.91 eV (3.3 across c and 1.9 along c). The plasmon is given for light polarised across c, where the crystal conducts best. That polarisation's ε₁ first rises through zero at 0.58 eV, but with an ε₂ of 20 that is too damped to count as a plasmon. The lowest zero that is sharp, or has little loss, is the plasmon at 13.10 eV.", "Up to 8 eV, the mean ε₂ of the transitions between bands has local peaks of 30 at 1.0 eV and 9.1 at 4.9 eV. For light polarised across c, the ε₂ of the transitions between bands is already over 1 at 0.3 eV, the lowest energy that is looked at, so no onset is given. A clear window, in which it stays under 1 just above the plasmon, is looked for only where the plasmon lies under 5 eV.", "At 633 nm, by axis, ε is −1.4 + 12i across c and 1.3 + 17i along c.", "Between 0.5 and 5 eV, a small sphere of it in water absorbs with its most prominent peak at 4.04 eV, where its cross-section for each volume is 38 μm² per μm³ and ε is 0.99 + 6.2i for the polarisation that absorbs most. The sphere's plasmon needs ε₁ near −3.5 and a small ε₂.", "From 5.62 eV to 6.58 eV, ε₁ is negative for one polarisation and positive for another, and that is the widest of several such stretches. But to count as hyperbolic it has to be larger in size than ε₂ in both, and no such range is 0.05 eV wide. Within that stretch it comes nearest at 6.02 eV, where ε is 1.1 + 6.4i across c and −1.4 + 8.0i along c.", "The remaining notes are on the crystal's structure and ground state.", "The magnetic order is undecided, since the lowest states are too close to rank with confidence. Only some starts reach its moments, and DFT often gives such a metal moments that the real one lacks, so this one's may not be real."]}, "run_times": {"this_property": ["r²SCAN single point with independent-particle optics (8 atoms, 648 k-points, 324-point k-mesh for the optics, 122 bands, k·p interpolation between the k-points, spin-polarised): 2.9 min on 4 vCPUs (AMD EPYC)."]}}